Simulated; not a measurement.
{"material": "amorphous Si₈₉Ca₁₁ oxynitride with 59% N", "nominal_atomic_percent": {"Ca": 4.47, "N": 35.01, "O": 24.33, "Si": 36.19}, "how_its_cells_were_made": "The learned potential PET-MAD-S 1.6 cooled 6 melts of about 100 atoms (starting temperature 3700 to 4000 K) at 81 to 88 K/ps, with its pressure corrected to DFT's, to 45% of their starting temperature, and then to 300 K in a few ps. VASP, in r²SCAN+rVV10 without spin, then relaxed each glass's atoms and volume at 0 K. Springs kept the hot anions from pairing. So fast a quench leaves more disorder than a real glass has, and the composition may really crystallise or unmix.", "cell": "Number 6 of 6. One cell's values scatter about the glass's.", "atoms_in_the_cell": {"Ca": 5, "N": 36, "O": 25, "Si": 37}, "structure": {"method": "A learned potential's quench, last relaxed in r²SCAN+rVV10 by our DFT code.", "cubic_cell_side_angstrom": 10.739, "positions_angstrom": {"Ca": [[9.74, 7.61, 9.66], [8.3, 3.43, 1.25], [6.34, 1.62, 4.2], [7.8, 5.47, 4.17], [3.4, 0.46, 5.95]], "N": [[6.55, 3.08, 7.33], [2.01, 3.4, 10.1], [2.7, 1.35, 3.42], [2.98, 6.06, 5.42], [4.06, 2.78, 5.56], [4.52, 2.92, 2.87], [2.43, 4.55, 7.31], [6.68, 9.05, 8.31], [0.59, 7.87, 0.71], [2.73, 6.33, 10.7], [0.88, 0.05, 9.93], [9.22, 2.02, 7.75], [7.06, 6.18, 8.52], [10.05, 2.04, 10.4], [10.49, 1.37, 3.39], [6.52, 10.19, 0.28], [5.54, 0.53, 6.84], [4.29, 4.11, 0.52], [0.09, 3.08, 5.92], [1.24, 9.87, 2.71], [9.2, 7.38, 5.28], [5.14, 7.73, 10.28], [8.79, 10.11, 4.03], [0.33, 8.59, 8.11], [1.07, 8.44, 5.23], [1.27, 1.99, 8.21], [1.44, 5.1, 1.62], [8.51, 4.48, 6.7], [9.79, 10.35, 1.31], [1.88, 3.96, 4.15], [10.67, 0.17, 6.21], [10.64, 4.3, 8.5], [7.82, 1.33, 2.23], [9.82, 4.05, 3.34], [2.58, 7.49, 2.86], [8.57, 1.89, 5.16]], "O": [[9.75, 8.11, 2.71], [3.44, 9.55, 4.47], [5.09, 5.12, 6.78], [7.37, 7.73, 3.56], [6.14, 2.21, 0.5], [7.48, 7.87, 10.65], [5.56, 8.62, 2.24], [2.79, 8.85, 9.66], [3.76, 6.89, 8.17], [3.76, 1.39, 0.63], [4.18, 5.43, 2.84], [7.0, 1.02, 9.01], [4.65, 2.25, 9.02], [6.14, 9.33, 5.18], [0.38, 5.66, 6.11], [6.46, 3.83, 4.84], [6.66, 4.66, 2.11], [8.16, 3.86, 9.44], [0.5, 6.21, 3.76], [5.01, 7.18, 4.41], [8.92, 10.15, 9.56], [8.08, 10.32, 6.58], [5.31, 0.48, 2.43], [1.33, 1.62, 1.21], [2.13, 10.07, 7.4]], "Si": [[8.17, 2.75, 6.6], [9.16, 0.43, 2.68], [9.54, 3.0, 9.1], [3.25, 2.91, 4.08], [2.15, 8.9, 3.82], [7.45, 4.67, 8.13], [10.2, 4.46, 6.85], [7.29, 10.23, 9.45], [5.9, 8.37, 3.86], [0.04, 9.0, 1.8], [8.81, 8.38, 4.0], [1.77, 6.86, 1.35], [10.01, 0.25, 10.47], [2.62, 4.66, 0.39], [1.87, 4.77, 5.67], [6.1, 8.57, 0.7], [6.52, 0.8, 1.31], [4.64, 2.56, 10.61], [5.38, 3.72, 6.01], [0.76, 9.38, 6.66], [3.62, 6.54, 3.86], [1.16, 1.81, 10.27], [3.56, 7.43, 9.72], [6.51, 9.89, 6.72], [0.06, 7.06, 5.08], [3.97, 1.42, 2.25], [0.08, 1.67, 7.06], [1.22, 0.86, 2.65], [9.09, 0.19, 5.49], [10.0, 2.7, 4.35], [0.66, 4.73, 3.1], [1.52, 9.54, 8.92], [3.62, 5.79, 7.01], [1.56, 3.65, 8.47], [5.08, 4.34, 2.07], [6.52, 7.54, 9.23], [5.84, 1.63, 8.07]]}}, "density": {"method": "The volume that VASP's r²SCAN+rVV10 gave after the learned potential's quench.", "known_error": "It was 4% from the measured density (root mean square) in 45 oxide glasses and dense films.", "g_per_cm3": 2.87}, "thermal_conductivity": {"method": "Calculated by the harmonic theory of Allen and Feldman, in r²SCAN+rVV10 without spin, by our plane-wave PAW DFT code. That relaxed the cell's atoms again at its volume, to 0.003 eV/Å, and found its force constants by perturbation theory, at 500 eV and Γ. They were interpolated to 4×4×4 wavevectors, with the long-ranged forces of the Born charges. A mode's diffusivity sums its couplings to the others by the heat flux, and we gave that sum's delta function a Gaussian's standard deviation of 1.6 meV, which is four spacings of the lower half of the modes. The modes have Bose–Einstein statistics, and the structure is frozen at every temperature. Anharmonicity, the long free paths of sound waves, any electrons' heat and a film's interfaces are left out.", "known_error": "It usually reads low, and it failed its check on films. For about 55 bulk oxide glasses at room temperature, it gave a median 0.8 of the measured value, and 0.65 to 1.1 for eight in ten. About a quarter of those were measured as diffusivities, which we multiplied by our own heat capacities. For 19 oxide and nitride films the median was 0.8 too, but that range was 0.5 to 1.6, and it predicted the changes between one laboratory's films no better than assuming none. In–Zn and In–Ga–Zn oxides read 0.45 to 0.75, and no oxide of Hf or Zr could be checked. Other temperatures are nearly unchecked, and the cold values can be much lower still, as Si₃N₄'s was at 100 K.", "at_300_k_w_per_m_k": 1.13, "along_x_y_and_z_at_300_k_w_per_m_k": [1.03, 1.15, 1.22], "by_temperature_w_per_m_k": {"100 K": 0.442, "150 K": 0.693, "200 K": 0.883, "250 K": 1.03, "300 K": 1.13, "400 K": 1.28, "500 K": 1.37, "600 K": 1.42}}, "dielectric_response": {"method": "Perturbation theory in r²SCAN+rVV10 by our DFT code, on a shifted 2×2×2 mesh, with the ions' part from the harmonic modes at Γ. One soft mode can dominate that part in a cell.", "known_error": "These weren't themselves checked against measurements. In 356 oxide cells both constants were a median 2% above those of a method in VASP, whose static constant erred by about 25% against measured oxides. That one was 1.6 to 1.8 times too high for five of nine films with much La or Zr, and only 0.4 to 0.6 of the four highest measured constants, those of Nb₂O₅, SrTa₂O₆, LaLuO₃ and a bismuth borate.", "electronic_dielectric_constant": 3.38, "static_dielectric_constant": 8.06, "mean_born_charges_e": {"Ca": 2.43, "N": -2.27, "O": -1.95, "Si": 3.2}}, "run_times": ["r²SCAN+rVV10 relaxation, perturbation theory with a field and Allen–Feldman sums in our DFT code (103 atoms): 358 s on 16 vCPUs (AMD EPYC)."]}